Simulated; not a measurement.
{"formula": "ZnCr2O6", "space_group": "C2/m", "property": "magnetic ground state among collinear orders", "method": {"name": "r²SCAN+U (U = 1 eV on Cr)", "program": "dft", "known_error": "On oxides and halides with a U in our tests, it told rightly whether a magnet has a net moment or is an antiferromagnet in 158 of 184, missed measured ordered moments by 0.3 μB on average, and gave an order to 10 of 11 that really have none. Its competing phases and elements may have used any of our builds. Put on one zero, their energies agreed within 0.13 meV per atom in nine of ten, but about one magnetic run in fifty ended in another state."}, "notes": ["The moments are spins alone, and a site's is that within a sphere whose radius is about 0.4 of its atom's shortest bond.", "A label such as O1 counts that element's sites, in the structure's order."], "caution": "Some of these results are doubtful; see the notes after them.", "structure": {"cell": {"a": 9.72, "b": 3.531, "c": 6.616, "beta": 101.97}, "sites": [["Zn", "2a", 0, 0, 0], ["Cr", "4i", 0.2409, 0, 0.679], ["O", "4i", 0.093, 0, 0.7484], ["O", "4i", 0.227, 0, 0.3866], ["O", "4i", 0.3802, 0, 0.8833]], "relaxed_in": "r²SCAN+U (U = 1 eV on Cr)", "starting_structure": "a calculated one from the Alexandria database"}, "values": {"magnetic_order": "antiferromagnetic", "kind_of_order_is_decided_in_this_method": true, "net_moment_μB_per_formula_unit": 0.0, "site_moments_μB": {"Cr": [0.81, -0.81], "O1": [0.11, -0.11]}, "list_of_orders": [{"order": "the ground state's order (spins opposed in none of the Cr–Cr pairs at 2.99 Å, none at 3.53 Å, all at 4.57 Å and none at 4.79 Å)", "energy_meV_per_magnetic_atom": -5.2}, {"order": "spins opposed in none of the Cr–Cr pairs at 2.99 Å, none at 3.53 Å, none at 4.57 Å and all at 4.79 Å", "energy_meV_per_magnetic_atom": -3.7}, {"order": "parallel spins", "energy_meV_per_magnetic_atom": 0}, {"order": "spins opposed in all of the Cr–Cr pairs at 2.99 Å, none at 3.53 Å, all at 4.57 Å and all at 4.79 Å", "energy_meV_per_magnetic_atom": 2.5}, {"order": "spins opposed in half of the Cr–Cr pairs at 2.99 Å, all at 3.53 Å, half at 4.57 Å and all at 4.79 Å", "energy_meV_per_magnetic_atom": 14.1}]}, "ground_state": {"method": "r²SCAN+U", "program": "dft", "energy_above_hull_meV_per_atom": 122}, "notes_on_the_results": {"notes": ["By their coarse meshes of k-points, the list's energies can be several meV off.", "Spins are parallel out to 3.53 Å, and opposed in all of the Cr–Cr pairs at 4.57 Å and in none at 4.79 Å. The spins form (001) layers 2.3 to 4.2 Å apart, two up and two down. The pairs that O bridges at over 140° are Cr–O–Cr at 3.53 Å (143°), all parallel.", "This is the lowest state found from 18 collinear starts. The list's distances and energies, per Cr, are from rougher runs with fewer k-points, on the structure relaxed from parallel spins. With the full k-points, and relaxed only where that promised a gain, this state lies 5.2 meV per Cr below parallel spins. Relaxing this order promised next to no gain, so its structure is the one to which the parallel start relaxed. The list leaves out further states, from +3.8 up.", "The electrons with a U may settle in several states, and this is the lowest that a search found in this cell.", "In our tests on oxides of tetravalent or pentavalent Cr, so narrow a gap in r²SCAN with a U was typically a quarter of HSE06's. So it may be several times too narrow, though the only one that we could set against measurement was too wide."]}}